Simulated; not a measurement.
{"property": "binding energies and charge levels of a defect pair", "host": "wurtzite ZnO", "formula": "ZnO", "space_group": "P6_3mc", "defect": "Li on a site of Zn next to an interstitial Li", "symbol": "Li_Zn–Li_i", "method": "The defects' values and the gaps are calculated by DFT, and not measured. The main ones are the hybrid HSE06's, with PBE0's and r²SCAN's beside them where those were obtained. The program is the DFT code, a plane-wave PAW code, at 420 eV, with one mean-value k-point in each supercell. In every functional the cell is held at r²SCAN's lattice, and the host's sites and the distances between them are r²SCAN's. At each charge r²SCAN relaxed many starts in the small cell (sites, bonds made or broken, spins and random moves), and the best of those in the main cell. HSE06 then relaxed the best few at the charges that might be stable, with further starts where a carrier might settle on one atom. PBE0, whose gap is wider, relaxed HSE06's lowest states again. Charged cells have Kumagai and Oba's correction (Phys. Rev. B 89, 195205), by our own code, with the static permittivity. Band edges are the perfect crystal's in the same functional, a hybrid's from a coarse mesh plus r²SCAN's change to a fine one, and they aren't shifted to the measured gap. As a check of the size, r²SCAN's lowest structures were relaxed again in the large cell. There is no spin–orbit coupling, dispersion term or vibrational energy. Each run's spin is collinear and fixed. Open shells with no net spin were tried only on dangling bonds in a covalent crystal, or where some moments had turned over by themselves. Holes on separate anions were mostly tried only with parallel spins, so their net spin is undecided.", "known_error": "Against 60 measured levels of pairs, most of them in Si and none a deep one in an oxide, this method's HSE06 missed by 0.09 eV on average and by at most 0.42, so close levels or spins may be in the wrong order, and 14 of the 60 came out metastable or at or beyond a band's edge. Against 18 measured binding energies HSE06 missed by 0.21 eV on average and by at most 0.74, nearly always binding too strongly. Other functionals' values weren't checked against measurements. Levels in wide-gap oxides and nitrides are probably less sure, since they move with the share of exact exchange. The large cell moved about 95% of r²SCAN's levels and bindings by 0.09 eV or less, though it tends to move a layered host's further. Searching 61 defects again, with three times the random moves, found a lower state in HSE06 for 5 of them, by 0.2 to 0.5 eV, and at 7 of 183 stable charges.", "definitions": "The two parts are nearest neighbours of their kinds of site, and an interstitial lies beside its partner or on an atom beside it. A binding energy is the separate parts' energy less the pair's, so it's positive where they attract. At a fixed charge the parts share it in the cheapest way that their counted states allow, which may leave a hole (h⁺) or an electron (e⁻) to the crystal. At a given Fermi level each has its own stable charge, and electrons come and go at that level. A neutral defect is the lowest of its neutral state and its charged ones with their carriers given to the crystal, at the band's edge or self-trapped. Each charge has the lowest sites, shape and spin that were found for it, so a level may join states on unlike sites. Levels are thermodynamic. Stable charges, structures and unlabelled values are HSE06's. A level at or just beyond an edge is of a localised state, and may lie inside the real gap, above all where HSE06's is too narrow. Another functional's values are for the same charges, from its own valence band, and may lie outside its own gap. They're left out where no such state was obtained in it, or its lowest isn't counted. A state isn't counted if a carrier has over 30% of its weight spread on the far half of the atoms, so shallow, hydrogen-like levels are missing, and such a donor or acceptor shows as charged across the gap. Nor is one in which the host breaks down at an extreme charge, by joining its anions with more holes than the parts bring or by further atoms leaving their sites, though most that have a milder charge's shape do count, as do most pairs with v_O at +2. Such states weren't searched in full. A state's energy is its cell's less the perfect cell's, with its electrons exchanged at the valence band's top and no reservoir for its atoms. Its nearest atoms are in Å from its middle. An atom's moment is the spin in its share of the cell, which can be a neighbour's dangling bond's. A small v is a vacancy.", "notes_with_values_in_HSE06_unless_they_name_another_method": ["Some of these results are doubtful; see the notes after them."], "band_gap_eV": {"HSE06": 2.53, "PBE0": 3.21, "r2SCAN": 1.24}, "binding_energies": {"at_fixed_charge": [{"reaction": "Li_Zn(-1) + Li_i(+1) → Li_Zn–Li_i(0)", "binding_eV": {"HSE06": 0.86, "PBE0": 0.86, "r2SCAN": 0.82, "r2SCAN_in_the_large_cell": 0.81}}], "by_fermi_level_in_HSE06": [{"fermi_level": "the valence band's top", "reaction": "Li_Zn(0) + Li_i(+1) + e⁻ → Li_Zn–Li_i(0)", "binding_eV": {"HSE06": 0.73}}, {"fermi_level": "mid-gap", "reaction": "Li_Zn(-1) + Li_i(+1) → Li_Zn–Li_i(0)", "binding_eV": {"HSE06": 0.86}}, {"fermi_level": "the conduction band's bottom", "reaction": "Li_Zn(-1) + Li_i(+1) → Li_Zn–Li_i(0)", "binding_eV": {"HSE06": 0.86}}], "between_neutral_defects_in_HSE06": {"binding_eV": {"HSE06": 3.26}, "with_their_carriers_in_the_crystal": ["Li_i(+1)"]}}, "stable_charges_in_HSE06": [0], "charge_transition_levels": [], "parts_alone": {"Li_Zn": {"stable_charges_in_HSE06": [0, -1], "charge_transition_levels": [{"transition": "(0/-1)", "above_valence_band_eV": {"HSE06": 0.13, "PBE0": 0.5}, "below_conduction_band_in_HSE06_eV": 2.4}]}, "Li_i": {"stable_charges_in_HSE06": [1], "charge_transition_levels": []}}, "states": [{"method": "HSE06", "charge": 0, "stable_for_fermi_levels_eV": [0.0, 2.53], "net_spin_μB": 0, "structure": "One Li lies between the sites, with 3 O at 1.79 to 1.95 Å, 1 Li at 2.06 Å and 4 Zn at 2.60 to 2.66 Å. One Li lies between the sites, with 4 O at 1.81 to 2.05 Å, 1 Li at 2.06 Å and 3 Zn at 2.45 to 2.54 Å. A 4-fold site of Zn is empty, 1.13 Å from the Li and 1.10 Å from the Li. Those two atoms are 2.06 Å apart.", "energy_eV": {"HSE06": 2907.624}, "of_which_Kumagai_Oba_correction_eV": 0, "nearest_atoms": ["Li 0.00 -0.70 0.77", "Li 0.00 0.45 -0.93", "O 0.00 0.19 2.32", "O 0.00 2.23 -0.60", "O 1.51 -0.69 -0.46", "O -1.51 -0.69 -0.46", "O 0.00 0.29 -2.97", "Zn 0.00 2.28 -2.56", "Zn -1.66 -0.72 -2.45", "Zn 1.66 -0.72 -2.45", "Zn 1.66 -2.58 0.11", "Zn -1.66 -2.58 0.11", "Zn 1.65 -0.68 2.86", "Zn -1.65 -0.68 2.86"], "next_state_found": {"method": "HSE06", "higher_by_eV": {"HSE06": 0.11}, "net_spin_μB": 0, "structure": "One Li lies between the sites, with 3 O at 1.81 to 1.94 Å, 1 Li at 2.29 Å and 5 Zn at 2.40 to 2.56 Å. One Li lies on a 4-fold site of Zn, with 4 O at 1.88 to 2.11 Å and 1 Li at 2.29 Å. Those two atoms are 2.29 Å apart."}}], "search": {"charges_tried": [-2, -1, 0, 1], "r2SCAN_relaxations_in_the_small_cell": 168, "r2SCAN_relaxations_in_the_main_cell": 10, "HSE06_relaxations": 8}, "host_crystal": {"lattice": "relaxed in r²SCAN", "primitive_cell_Å": ["3.2351 0.0000 0.0000", "-1.6176 2.8017 0.0000", "0.0000 0.0000 5.2112"], "atoms_Å": ["Zn 0.0000 1.8678 5.2096", "Zn 1.6176 0.9339 2.6040", "O 0.0000 1.8678 1.9767", "O 1.6176 0.9339 4.5823"], "static_permittivity_in_r2SCAN_xx_yy_zz": [8.8, 8.8, 9.7], "supercells": {"small": {"atoms": 72, "nearest_image_Å": 10}, "main": {"atoms": 140, "nearest_image_Å": 12.4, "matrix": [[2, 4, -1], [1, -3, -1], [-4, -3, -1]], "k_point": [0.23, -0.23, 0.25]}, "large": {"atoms": 280, "nearest_image_Å": 16}}}, "notes_on_the_results": {"notes_with_values_in_HSE06_unless_they_name_another_method": ["Li_Zn(0) has a state whose carrier is too diffuse for this cell (36% of it is on the far half of the atoms), which isn't counted. As the cell gives it, it would be stable by up to 0.06 eV, so a level near that band may be missing.", "HSE06 probably holds Li_Zn's hole far too weakly. Published DFT with a correction for holes (Lany and Zunger, 2009, arXiv:0905.0018) finds a deep acceptor, with the hole on one O and (0/-1) at 0.86 eV above the valence band. If so, whatever rests on neutral Li_Zn, or on a Fermi level at that band, is off by as much as the levels differ."]}, "run_times": ["search of many r²SCAN relaxations, four at a time, in the small cell, 7 runs (72 to 73 atoms): 316 to 971 s each on 16 vCPUs (AMD EPYC).", "r²SCAN relaxation, in the main cell, 11 runs: 40 to 103 s each on 8 vCPUs (AMD EPYC).", "HSE06 band edges, in the primitive cell (4 atoms): 8 s on 32 vCPUs (AMD EPYC).", "r²SCAN band edges, in the primitive cell, 2 runs (4 atoms): 5 to 10 s each on 32 vCPUs (AMD EPYC).", "HSE06 relaxation, in the main cell, 9 runs: 5 to 29 s each on one H100.", "r²SCAN relaxation, in the large cell: 57 s on 32 vCPUs (AMD EPYC).", "r²SCAN relaxation, in the large cell: 5 s on one H100.", "PBE0 relaxation, in the main cell, 2 runs: 5 s each on one H100.", "PBE0 band edges, in the primitive cell (4 atoms): 7 s on 32 vCPUs (AMD EPYC)."]}